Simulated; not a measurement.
{"formula": "Sb2(SO4)3", "space_group": "P2_1/c", "property": "point defect", "of": {"defect": "N on O's site", "site": ["O", "4e", 0.1551, 0.5606, 0.3989]}, "method": {"name": "HSE06 supercell at one k-point, with the atoms held where r²SCAN left them after a search in PBEsol, and corrected for its size", "program": "VASP 6.6.1, with our DFT code for the band gap and the permittivities, and pydefect 0.10.1 for the correction"}, "notes": ["Only the nearest neighbours are listed, so longer bonds may be left out.", "The remaining notes are on the crystal's structure and ground state.", "The gap in r²SCAN is typically 20 to 30% too narrow, by our tests.", "With spin–orbit coupling a gap in r²SCAN is usually too narrow, so it needn't be nearer the real one than the gap without."], "caution": "Some of these results are doubtful; see the notes after them.", "values": {"host_band_gap_eV": 5.58, "stable_charges": [1, -1], "further_charges_may_be_stable": true, "transition_levels": [{"charges": "+1/-1", "above_valence_band_eV": 1.25, "below_conduction_band_eV": 4.33}]}, "structure": {"cell": {"a": 13.169, "b": 4.822, "c": 17.804, "beta": 126.43}, "sites": [["Sb", "4e", 0.1223, 0.1969, 0.4429], ["Sb", "4e", 0.3487, 0.0552, 0.7793], ["S", "4e", 0.1625, 0.6297, 0.6091], ["S", "4e", 0.1779, 0.6759, 0.3306], ["S", "4e", 0.4419, 0.0574, 0.6123], ["O", "4e", 0.0524, 0.5058, 0.5981], ["O", "4e", 0.0948, 0.5537, 0.2387], ["O", "4e", 0.1551, 0.5606, 0.3989], ["O", "4e", 0.1361, 0.5912, 0.0705], ["O", "4e", 0.1702, 0.5248, 0.8338], ["O", "4e", 0.2072, 0.057, 0.0666], ["O", "4e", 0.2712, 0.641, 0.7112], ["O", "4e", 0.3128, 0.5882, 0.3714], ["O", "4e", 0.3184, 0.0663, 0.5193], ["O", "4e", 0.4339, 0.5474, 0.1851], ["O", "4e", 0.4701, 0.1115, 0.3938], ["O", "4e", 0.4849, 0.1422, 0.1313]], "relaxed_in": "r²SCAN", "starting_structure": "a calculated one from the Open Quantum Materials Database"}, "ground_state": {"method": "r²SCAN", "program": "our DFT code", "energy_above_hull_meV_per_atom": 0, "magnetic_order": "none"}, "notes_on_the_results": {"notes": ["Charges from +1 to −1 were calculated, in a supercell of 136 atoms whose images lie 9.6 Å apart. There, at one mean-value k-point, away from Γ, VASP relaxed eleven defect structures with PBEsol, and then, with r²SCAN, the best at each charge that the defect held. A relaxation stops, often at its first step in the second functional, once it is predicted to gain under 4 meV more in the first or 8 meV in the second, and that gain is counted. One that runs out of steps may have up to 50 meV left. The size correction (after Kumagai and Oba) uses a static permittivity of 17 to 26 by axis. Of three sites it is on the one that is lowest at a charge of −1, by 0.29 and 0.30 eV in PBEsol. Its other charges were started only there, and on another site its levels may differ. Of the twelve sites that O has, only three were calculated.", "VASP then ran HSE06 on three of the defect's structures and on the perfect cell, with the atoms held. Those are the states that were stable in r²SCAN or might become so, and the hybrid hasn't tested any other charge. The valence-band top is the perfect cell's highest level, moved by r²SCAN's step from its k-point to the true top, and the gap of 5.6 eV is HSE06's by our DFT code. These values leave out spin–orbit coupling, which narrows the ground state's gap by 0.11 eV.", "As the Fermi level rises through the gap, the defect's charge goes from +1 to −1. (+1/−1) lies 1.25 eV above the valence-band top and 4.33 eV below the conduction-band bottom. It takes more than one electron at once, but there the charge 0 lies 0.04 eV higher, so near that a negative U isn't shown.", "Counting from the valence-band top, the study from r²SCAN's energies, in the same gap, has (+1/0) at 1.20 eV; (0/−1) at 1.30 eV.", "At a charge of −1, it has 1 S at 1.53 Å and 1 Sb at 2.05 Å, where O had 1 S at 1.52 Å and 1 Sb at 2.07 Å. At a charge of +1, it has 1 S at 1.56 Å and 1 Sb at 1.98 Å, where O had 1 S at 1.52 Å and 1 Sb at 2.07 Å, and 4 O atoms have moved 0.6 to 0.8 Å off their sites.", "HSE06 often makes so wide a gap too narrow, by a few tenths of an eV or, in the widest, by over 2 eV, so levels may lie further from one edge or both than is given, and one just inside the true gap may be missed.", "The remaining notes are on the crystal's structure and ground state.", "The ground state's band edges weren't searched for again with spin–orbit coupling, so its gap with that may be too wide."], "on_the_method": {"known_error": "Only two deep acceptors' levels were checked, which were 0.06 and 0.13 eV deeper than measured."}}, "run_times": {"this_property": ["Our DFT code, r²SCAN single point (68 atoms, 12 k-points): 13 s on 16 vCPUs (AMD EPYC).", "Our DFT code, HSE06 single point with band energies (68 atoms, 8 k-points, bands at 1 k-point): 5.2 min on 32 vCPUs (AMD EPYC).", "Our DFT code, r²SCAN single point with band energies (68 atoms, 30 k-points, bands at 4 k-points): 21 s on 16 vCPUs (AMD EPYC).", "Our DFT code, r²SCAN DFPT Γ-point phonons, permittivity and Born charges with their ground state (68 atoms, 12 k-points, further k-points of its own for the field's response): 7.2 min on 16 vCPUs (AMD EPYC).", "pydefect, finite-size charge corrections, 12 runs: 2 to 5 s each on 4 vCPUs, summing to 34 s.", "Its runs, timed or not, include those on the perfect crystal, and the semilocal search for the defect's structures."]}}